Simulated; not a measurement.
{"formula": "Cu3PS4", "space_group": "Pmn2_1", "property": "point defect", "of": {"defect": "S vacancy", "site": ["S", "4b", 0.2372, 0.668, 0.6183]}, "method": {"name": "HSE06 supercell at one k-point, with the atoms held where r²SCAN left them after a search in PBEsol, and corrected for its size", "program": "VASP 6.6.1, with our DFT code for the band gap and the permittivities, and pydefect 0.10.1 for the correction", "known_error": "Seven anion vacancies' levels were 0.5 eV from measured ones on average."}, "notes": ["VASP then ran HSE06 on one of the defect's structures and on the perfect cell, with the atoms held. Those are the states that were stable in r²SCAN or might become so, and the hybrid hasn't tested any other charge. The valence-band top is the perfect cell's highest level, moved by r²SCAN's step from its k-point to the true top, and the gap of 2.2 eV is HSE06's by our DFT code.", "The remaining notes are on the crystal's structure and ground state.", "r²SCAN puts Cu's and Ag's filled d levels too high, so such a compound's gap is typically 0.6 to 1.1 eV too narrow, and can close."], "caution": "Some of these results are doubtful; see the notes after them.", "values": {"host_band_gap_eV": 2.24, "stable_charges": [0], "further_charges_may_be_stable": true, "transition_levels": []}, "structure": {"cell": {"a": 7.22, "b": 6.291, "c": 6.038}, "sites": [["Cu", "2a", 0, 0.1514, 0], ["Cu", "4b", 0.2471, 0.3248, 0.4924], ["P", "2a", 0, 0.8256, 0.5027], ["S", "2a", 0, 0.1355, 0.6231], ["S", "2a", 0, 0.8213, 0.158], ["S", "4b", 0.2372, 0.668, 0.6183]], "relaxed_in": "r²SCAN", "starting_structure": "a measured one from the Crystallography Open Database"}, "ground_state": {"method": "r²SCAN", "program": "our DFT code", "energy_above_hull_meV_per_atom": 0, "magnetic_order": "none"}, "notes_on_the_results": {"notes": ["Charges from +2 to 0 were calculated, in a supercell of 64 atoms whose images lie 11.3 Å apart. There, at one mean-value k-point, away from Γ, VASP relaxed eight defect structures with PBEsol, and then, with r²SCAN, the best at each charge that the defect held. A relaxation stops, often at its first step in the second functional, once it is predicted to gain under 4 meV more in the first or 8 meV in the second, and that gain is counted. One that runs out of steps may have up to 50 meV left. The size correction (after Kumagai and Oba) uses a static permittivity of 9.6 to 10.2 by axis. Of three sites it is on the one that is lowest at a charge of +2, by 0.09 and 0.27 eV in PBEsol. Its other charges were started only there, and on another site its levels may differ.", "The defect seems to be neutral at every Fermi level, with no level found in the gap. No positive state was found to be stable in the gap. No negative state was found to be stable in the gap.", "Counting from the valence-band top, the study from r²SCAN's energies, in the same gap, has no level in the gap.", "At a charge of 0, its nearest P (at first 2.10 Å away) moves about 0.25 Å inwards, and its 3 nearest Cu (at first 2.26 to 2.32 Å away) move about 0.6 Å outwards.", "No run was made at a negative charge, since the search stops where PBEsol shows no level of the defect's own for more electrons, so such a state isn't ruled out.", "The study in r²SCAN has these doubts, which the hybrid hasn't tested. A separate search, for the crystal's doping limits, found this defect lower, with a formation energy at the valence-band top of 5.07 eV at a charge of −2, though perhaps on another site. So a stable charge or a level may be missing or wrong here."]}, "run_times": {"this_property": ["Our DFT code, r²SCAN single point (16 atoms, 36 k-points): 8 s on 4 vCPUs (AMD EPYC).", "Our DFT code, HSE06 single point with band energies (16 atoms, 54 k-points, bands at 3 k-points): 85 s on 16 vCPUs (AMD EPYC).", "Our DFT code, r²SCAN single point with band energies (16 atoms, 64 k-points, bands at 4 k-points): 13 s on 4 vCPUs (AMD EPYC).", "Our DFT code, r²SCAN DFPT Γ-point phonons, permittivity and Born charges with their ground state (16 atoms, 96 k-points, further k-points of its own for the field's response): 80 s on 16 vCPUs (AMD EPYC).", "pydefect, finite-size charge corrections, 5 runs: 2 s each on 4 vCPUs (Intel Xeon), summing to 10 s.", "Its runs, timed or not, include those on the perfect crystal, and the semilocal search for the defect's structures."]}}